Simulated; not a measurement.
{"formula": "Tl2PdF5", "space_group": "P4/mmm", "property": "effective masses", "method": {"name": "r²SCAN without spin–orbit coupling or phonons, as the bare bands' conductivity masses, averaged over each edge's carriers at 300 K", "program": "The DFT code and BoltzTraP2 26.3.1", "known_error": "We have no test on magnets, whose masses depend strongly on the functional."}, "notes": ["A carrier's mass is the harmonic mean over directions.", "The distance to the next band is the least at one k-point, among the states within 0.1 eV of the edge.", "Spin–orbit coupling on its heavy atoms can change the masses markedly.", "The moments are held in their order, which a real crystal may have lost at 300 K. Another order, even of nearly the same energy, can halve or double a heavy mass.", "Values are capped at 50 mₑ. A heavier mass is only rough, and the interpolation's noise can make it far too light.", "The remaining notes are on the crystal's structure and ground state.", "r²SCAN can choose the wrong magnetic order, or give one to a crystal that really has none."], "caution": "Some of these results are doubtful; see the notes after them.", "values": {"electron_mass_mₑ": 1.3, "electron_masses_by_direction_mₑ": {"in the ab plane": 1.4, "along c": 1.2}, "electron_density_of_states_mass_mₑ": 1.7, "effective_density_of_conduction_states_at_300_K_per_cm3": 5.7e+19, "distance_to_the_next_conduction_band_of_its_spin_eV": 0.1, "hole_mass_mₑ": 0.53, "hole_masses_by_direction_mₑ": {"in the ab plane": "over 50", "along c": 0.18}, "hole_density_of_states_mass_mₑ": 6.6, "effective_density_of_valence_states_at_300_K_per_cm3": 4.3e+20, "distance_to_the_next_valence_band_of_its_spin_eV": 0.94}, "structure": {"cell": {"a": 5.997, "c": 4.242}, "sites": [["Tl", "2e", 0, 0.5, 0.5], ["Pd", "1a", 0, 0, 0], ["F", "1b", 0, 0, 0.5], ["F", "4j", 0.231, 0.231, 0]], "relaxed_in": "r²SCAN", "starting_structure": "a calculated one from the Alexandria database"}, "ground_state": {"method": "r²SCAN", "program": "dft", "energy_above_hull_meV_per_atom": 44, "magnetic_order": "antiferromagnetic"}, "notes_on_the_results": {"notes": ["Holes: 420 mₑ in the ab plane and 0.18 along c, with a harmonic mean of 0.53. Their density-of-states mass, with all bands and valleys, is 6.64 mₑ. At the edge's own wavevector, the next band of its spin lies 1.13 eV lower. Among the states within 0.1 eV of the edge, that vertical distance falls to about 0.94 eV.", "The gap of these bands, 1.08 eV, is well under HSE06's, 2.72, so a light band's mass is probably too light.", "The magnetic cell is twice as large as the crystal's primitive cell. That folds the bands, so the next band can be the same one, brought from another wavevector.", "The remaining notes are on the crystal's structure and ground state.", "Without a U, the gap in r²SCAN of a compound with moments on an open d shell can be several times too narrow."]}, "run_times": {"this_property": ["r²SCAN single point with band energies, 6 runs (16 atoms, 5×5×5 k-mesh, spin-polarised): from 9 s (bands at 27 k-points) to 39 s (bands at 320 k-points) on 16 vCPUs, summing to 2.6 min.", "BoltzTraP2, band interpolation and Boltzmann transport (16 atoms, 6 bands, 641 irreducible k-points): 12 s on 4 vCPUs (Intel Xeon).", "Together these used 43 vCPU-minutes."]}}